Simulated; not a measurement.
{"material": "amorphous Hf₀.₆Zr₀.₄O₂ on GaN", "family": "amorphous insulators on GaN and silicon carbide", "design": {"channel": "GaN", "host": "Hf", "guest": "Zr", "share": 0.4, "nitrogen": 0}, "what": "one periodic stack of amorphous Hf₀.₆Zr₀.₄O₂ and GaN(0001), with two interfaces", "formula": "Ga120Hf21Zr14H18N120O79", "method": "Quenched from the melt with the learned potential PET-MAD, and partly relaxed in r²SCAN with the channel's inner planes held. The barriers use this stack's line-up, HSE06 edges for the channel, and dielectric-dependent PBE0 edges for the vibrating glass. The channel is two mirrored halves, whose backs are capped with hydrogen and face each other across a gap.", "check_against_measurements": {"summary": "Barriers for holes were compared with 18 photoemission values from three groups, mostly of simple oxides on GaN. A change of insulator within one group's values was 0.63 eV off, against 1.03 eV for predicting no change, but among the metal oxides alone it was hardly better than predicting no change. Barriers for electrons failed the same check (1.6 eV off, no better than no change), and oxynitrides, the interface's own dipole and the other properties are unchecked.", "properties": {"barrier for holes": {"bar": "missed, with an error in a change of 0.63 eV, where 0.5 was allowed and predicting no change gives 1.03", "least_change_taken_as_resolved": "0.65 eV"}}, "failed": {"barrier for electrons": "an error in a change of 1.63 eV, against a bar of 0.50 and 1.60 for predicting no change"}}, "known_limit": "Against 12 measured cases on GaN and SiC, ten of this method's conduction edges were within about 0.8 eV, as often high as low. MgO's was about 3 eV too low, and that of an oxide of Al and Ti 1.5 eV too high. So a change in the barrier for electrons between insulators was no better than predicting none.", "caveats": ["By our own rule, a cell is partly crystallised if its cations' strongest Bragg peak is over half a perfect crystal's. Glassy ones have 0.15 to 0.4 of it, and some lie between.", "The hybrid's gaps of these glasses can miss those of real films by about 2 eV either way. Silica's is 9.9 eV against a measured 8.9 (Afanas'ev and Stesmans, 2000), and MgO's barriers on GaN are 2.3 eV for holes and 0.1 for electrons, against a measured 1.2 and 2.8 (Supardan and colleagues, 2019)."], "against_photoemission": "This very pair wasn't compared. In the check's HfO₂ on GaN, the barrier for holes is 0.31 eV above the median of 2 series of measurements (whose values span 1.3 eV). This design may miss by another amount.", "quench_ps": 13.8, "partly_crystallised": false, "strongest_bragg_peak_of_the_cations": 0.298, "barriers_ev": {"electrons": 1.412, "holes": 1.231}, "r2scan_gap_at_one_k_point_ev": 2.396, "largest_force_left_ev_angstrom": 0.08, "structure_from_learned_potential": {"lattice_angstrom": [[9.567, 5.524, 0.0], [-9.567, 5.524, 0.0], [0.0, 0.0, 44.316]], "sites_fractional": [["Ga", 0.9975, 0.5036, 0.6322], ["Ga", 0.1624, 0.8384, 0.6327], ["Ga", 0.9987, 0.0033, 0.6314], ["Ga", 0.1631, 0.3368, 0.631], ["Ga", 0.3369, 0.6724, 0.6337], ["Ga", 0.3304, 0.1724, 0.6334], ["Ga", 0.4985, 0.5071, 0.6343], ["Ga", 0.6684, 0.8367, 0.6316], ["Ga", 0.4961, 0.0038, 0.6354], ["Ga", 0.665, 0.3366, 0.6329], ["Ga", 0.8334, 0.667, 0.6359], ["Ga", 0.8325, 0.1705, 0.6318], ["N", 0.1679, 0.6721, 0.6198], ["N", 0.3309, 0.0048, 0.6191], ["N", 0.1651, 0.1701, 0.618], ["N", 0.3315, 0.5052, 0.6183], ["N", 0.5015, 0.8402, 0.619], ["N", 0.4975, 0.3391, 0.6192], ["N", 0.6684, 0.6685, 0.6195], ["N", 0.8329, 0.0042, 0.6177], ["N", 0.6632, 0.1668, 0.6193], ["N", 0.8307, 0.5018, 0.6184], ["N", 0.9957, 0.834, 0.6186], ["N", 0.9971, 0.3371, 0.6175], ["Ga", 0.1673, 0.6674, 0.575], ["Ga", 0.3335, 0.0008, 0.575], ["Ga", 0.167, 0.167, 0.5742], ["Ga", 0.3338, 0.5012, 0.5745], ["Ga", 0.5001, 0.8347, 0.5749], ["Ga", 0.4995, 0.3343, 0.575], ["Ga", 0.6673, 0.6662, 0.5752], ["Ga", 0.8333, 0.0005, 0.574], ["Ga", 0.6657, 0.1662, 0.5749], ["Ga", 0.8328, 0.5004, 0.5747], ["Ga", 0.9989, 0.8325, 0.5747], ["Ga", 0.9995, 0.3338, 0.574], ["N", 0.0, 0.5, 0.5601], ["N", 0.1667, 0.8333, 0.5601], ["N", 0.0, 0.0, 0.5601], ["N", 0.1667, 0.3333, 0.5601], ["N", 0.3333, 0.6667, 0.5601], ["N", 0.3333, 0.1667, 0.5601], ["N", 0.5, 0.5, 0.5601], ["N", 0.6667, 0.8333, 0.5601], ["N", 0.5, 0.0, 0.5601], ["N", 0.6667, 0.3333, 0.5601], ["N", 0.8333, 0.6667, 0.5601], ["N", 0.8333, 0.1667, 0.5601], ["Ga", 0.0, 0.5, 0.5159], ["Ga", 0.1667, 0.8333, 0.5159], ["Ga", 0.0, 0.0, 0.5159], ["Ga", 0.1667, 0.3333, 0.5159], ["Ga", 0.3333, 0.6667, 0.5159], ["Ga", 0.3333, 0.1667, 0.5159], ["Ga", 0.5, 0.5, 0.5159], ["Ga", 0.6667, 0.8333, 0.5159], ["Ga", 0.5, 0.0, 0.5159], ["Ga", 0.6667, 0.3333, 0.5159], ["Ga", 0.8333, 0.6667, 0.5159], ["Ga", 0.8333, 0.1667, 0.5159], ["N", 0.1667, 0.6667, 0.5015], ["N", 0.3333, 1.0, 0.5015], ["N", 0.1667, 0.1667, 0.5015], ["N", 0.3333, 0.5, 0.5015], ["N", 0.5, 0.8333, 0.5015], ["N", 0.5, 0.3333, 0.5015], ["N", 0.6667, 0.6667, 0.5015], ["N", 0.8333, 1.0, 0.5015], ["N", 0.6667, 0.1667, 0.5015], ["N", 0.8333, 0.5, 0.5015], ["N", 0.0, 0.8333, 0.5015], ["N", 1.0, 0.3333, 0.5015], ["Ga", 0.1667, 0.6667, 0.4573], ["Ga", 0.3333, 1.0, 0.4573], ["Ga", 0.1667, 0.1667, 0.4573], ["Ga", 0.3333, 0.5, 0.4573], ["Ga", 0.5, 0.8333, 0.4573], ["Ga", 0.5, 0.3333, 0.4573], ["Ga", 0.6667, 0.6667, 0.4573], ["Ga", 0.8333, 1.0, 0.4573], ["Ga", 0.6667, 0.1667, 0.4573], ["Ga", 0.8333, 0.5, 0.4573], ["Ga", 0.0, 0.8333, 0.4573], ["Ga", 1.0, 0.3333, 0.4573], ["N", 0.0, 0.5, 0.4429], ["N", 0.1667, 0.8333, 0.4429], ["N", 0.0, 0.0, 0.4429], ["N", 0.1667, 0.3333, 0.4429], ["N", 0.3333, 0.6667, 0.4429], ["N", 0.3333, 0.1667, 0.4429], ["N", 0.5, 0.5, 0.4429], ["N", 0.6667, 0.8333, 0.4429], ["N", 0.5, 0.0, 0.4429], ["N", 0.6667, 0.3333, 0.4429], ["N", 0.8333, 0.6667, 0.4429], ["N", 0.8333, 0.1667, 0.4429], ["Ga", 0.0, 0.5, 0.3987], ["Ga", 0.1667, 0.8333, 0.3987], ["Ga", 0.0, 0.0, 0.3987], ["Ga", 0.1667, 0.3333, 0.3987], ["Ga", 0.3333, 0.6667, 0.3987], ["Ga", 0.3333, 0.1667, 0.3987], ["Ga", 0.5, 0.5, 0.3987], ["Ga", 0.6667, 0.8333, 0.3987], ["Ga", 0.5, 0.0, 0.3987], ["Ga", 0.6667, 0.3333, 0.3987], ["Ga", 0.8333, 0.6667, 0.3987], ["Ga", 0.8333, 0.1667, 0.3987], ["N", 0.1667, 0.6667, 0.3843], ["N", 0.3333, 1.0, 0.3843], ["N", 0.1667, 0.1667, 0.3843], ["N", 0.3333, 0.5, 0.3843], ["N", 0.5, 0.8333, 0.3843], ["N", 0.5, 0.3333, 0.3843], ["N", 0.6667, 0.6667, 0.3843], ["N", 0.8333, 1.0, 0.3843], ["N", 0.6667, 0.1667, 0.3843], ["N", 0.8333, 0.5, 0.3843], ["N", 0.0, 0.8333, 0.3843], ["N", 1.0, 0.3333, 0.3843], ["H", 0.3333, 1.0, 0.3612], ["H", 0.1667, 0.1667, 0.3612], ["H", 0.3333, 0.5, 0.3612], ["H", 0.5, 0.8333, 0.3612], ["H", 0.6667, 0.6667, 0.3612], ["H", 0.6667, 0.1667, 0.3612], ["H", 0.8333, 0.5, 0.3612], ["H", 0.0, 0.8333, 0.3612], ["H", 1.0, 0.3333, 0.3612], ["Ga", 0.0045, 0.4987, 0.0018], ["Ga", 0.1696, 0.8312, 0.0004], ["Ga", 0.0098, 0.004, 0.9995], ["Ga", 0.1718, 0.3336, 0.0003], ["Ga", 0.3315, 0.6616, 0.9994], ["Ga", 0.3405, 0.1651, 0.0006], ["Ga", 0.5025, 0.4984, 0.9997], ["Ga", 0.6728, 0.8303, 0.001], ["Ga", 0.5056, 0.0007, 0.0003], ["Ga", 0.676, 0.3366, 0.9985], ["Ga", 0.8376, 0.6659, 0.0027], ["Ga", 0.833, 0.1628, 0.9993], ["N", 0.1704, 0.6658, 0.0152], ["N", 0.3377, 0.9986, 0.015], ["N", 0.1736, 0.1683, 0.0142], ["N", 0.3355, 0.4989, 0.015], ["N", 0.5028, 0.8298, 0.013], ["N", 0.5064, 0.3333, 0.0134], ["N", 0.6691, 0.6634, 0.0155], ["N", 0.8394, 0.9984, 0.0141], ["N", 0.6698, 0.1683, 0.0146], ["N", 0.8395, 0.5004, 0.0158], ["N", 0.0053, 0.8364, 0.0147], ["N", 0.0017, 0.3288, 0.0139], ["Ga", 0.1674, 0.6668, 0.0589], ["Ga", 0.334, 0.9999, 0.0586], ["Ga", 0.1675, 0.1668, 0.0585], ["Ga", 0.3337, 0.5, 0.0586], ["Ga", 0.5, 0.8327, 0.058], ["Ga", 0.5014, 0.3336, 0.0579], ["Ga", 0.6665, 0.6659, 0.059], ["Ga", 0.8344, 0.0, 0.0583], ["Ga", 0.6671, 0.1674, 0.0583], ["Ga", 0.8337, 0.4995, 0.0591], ["Ga", 0.0011, 0.8344, 0.0587], ["Ga", 1.0, 0.3323, 0.0583], ["N", 0.0, 0.5, 0.073], ["N", 0.1667, 0.8333, 0.073], ["N", 0.0, 0.0, 0.073], ["N", 0.1667, 0.3333, 0.073], ["N", 0.3333, 0.6667, 0.073], ["N", 0.3333, 0.1667, 0.073], ["N", 0.5, 0.5, 0.073], ["N", 0.6667, 0.8333, 0.073], ["N", 0.5, 0.0, 0.073], ["N", 0.6667, 0.3333, 0.073], ["N", 0.8333, 0.6667, 0.073], ["N", 0.8333, 0.1667, 0.073], ["Ga", 0.0, 0.5, 0.1172], ["Ga", 0.1667, 0.8333, 0.1172], ["Ga", 0.0, 0.0, 0.1172], ["Ga", 0.1667, 0.3333, 0.1172], ["Ga", 0.3333, 0.6667, 0.1172], ["Ga", 0.3333, 0.1667, 0.1172], ["Ga", 0.5, 0.5, 0.1172], ["Ga", 0.6667, 0.8333, 0.1172], ["Ga", 0.5, 0.0, 0.1172], ["Ga", 0.6667, 0.3333, 0.1172], ["Ga", 0.8333, 0.6667, 0.1172], ["Ga", 0.8333, 0.1667, 0.1172], ["N", 0.1667, 0.6667, 0.1317], ["N", 0.3333, 1.0, 0.1317], ["N", 0.1667, 0.1667, 0.1317], ["N", 0.3333, 0.5, 0.1317], ["N", 0.5, 0.8333, 0.1317], ["N", 0.5, 0.3333, 0.1317], ["N", 0.6667, 0.6667, 0.1317], ["N", 0.8333, 1.0, 0.1317], ["N", 0.6667, 0.1667, 0.1317], ["N", 0.8333, 0.5, 0.1317], ["N", 0.0, 0.8333, 0.1317], ["N", 1.0, 0.3333, 0.1317], ["Ga", 0.1667, 0.6667, 0.1758], ["Ga", 0.3333, 1.0, 0.1758], ["Ga", 0.1667, 0.1667, 0.1758], ["Ga", 0.3333, 0.5, 0.1758], ["Ga", 0.5, 0.8333, 0.1758], ["Ga", 0.5, 0.3333, 0.1758], ["Ga", 0.6667, 0.6667, 0.1758], ["Ga", 0.8333, 1.0, 0.1758], ["Ga", 0.6667, 0.1667, 0.1758], ["Ga", 0.8333, 0.5, 0.1758], ["Ga", 0.0, 0.8333, 0.1758], ["Ga", 1.0, 0.3333, 0.1758], ["N", 0.0, 0.5, 0.1903], ["N", 0.1667, 0.8333, 0.1903], ["N", 0.0, 0.0, 0.1903], ["N", 0.1667, 0.3333, 0.1903], ["N", 0.3333, 0.6667, 0.1903], ["N", 0.3333, 0.1667, 0.1903], ["N", 0.5, 0.5, 0.1903], ["N", 0.6667, 0.8333, 0.1903], ["N", 0.5, 0.0, 0.1903], ["N", 0.6667, 0.3333, 0.1903], ["N", 0.8333, 0.6667, 0.1903], ["N", 0.8333, 0.1667, 0.1903], ["Ga", 0.0, 0.5, 0.2344], ["Ga", 0.1667, 0.8333, 0.2344], ["Ga", 0.0, 0.0, 0.2344], ["Ga", 0.1667, 0.3333, 0.2344], ["Ga", 0.3333, 0.6667, 0.2344], ["Ga", 0.3333, 0.1667, 0.2344], ["Ga", 0.5, 0.5, 0.2344], ["Ga", 0.6667, 0.8333, 0.2344], ["Ga", 0.5, 0.0, 0.2344], ["Ga", 0.6667, 0.3333, 0.2344], ["Ga", 0.8333, 0.6667, 0.2344], ["Ga", 0.8333, 0.1667, 0.2344], ["N", 0.1667, 0.6667, 0.2489], ["N", 0.3333, 1.0, 0.2489], ["N", 0.1667, 0.1667, 0.2489], ["N", 0.3333, 0.5, 0.2489], ["N", 0.5, 0.8333, 0.2489], ["N", 0.5, 0.3333, 0.2489], ["N", 0.6667, 0.6667, 0.2489], ["N", 0.8333, 1.0, 0.2489], ["N", 0.6667, 0.1667, 0.2489], ["N", 0.8333, 0.5, 0.2489], ["N", 0.0, 0.8333, 0.2489], ["N", 1.0, 0.3333, 0.2489], ["H", 0.3333, 1.0, 0.2719], ["H", 0.1667, 0.1667, 0.2719], ["H", 0.3333, 0.5, 0.2719], ["H", 0.5, 0.8333, 0.2719], ["H", 0.6667, 0.6667, 0.2719], ["H", 0.6667, 0.1667, 0.2719], ["H", 0.8333, 0.5, 0.2719], ["H", 0.0, 0.8333, 0.2719], ["H", 1.0, 0.3333, 0.2719], ["O", 0.8907, 0.7233, 0.9058], ["Hf", 0.5189, 0.5022, 0.7589], ["Zr", 0.6194, 0.7541, 0.8099], ["O", 0.4719, 0.6716, 0.8472], ["Zr", 0.572, 0.0633, 0.8256], ["O", 0.4122, 0.8012, 0.7359], ["Hf", 0.5015, 0.6643, 0.9353], ["O", 0.8894, 0.4793, 0.7921], ["O", 0.0329, 0.7918, 0.7323], ["O", 0.396, 0.5487, 0.7278], ["O", 0.8191, 0.9709, 0.9096], ["O", 0.4716, 0.5272, 0.6748], ["O", 0.6829, 0.8063, 0.9586], ["Hf", 0.8343, 0.0092, 0.7002], ["Zr", 0.2448, 0.9583, 0.8655], ["O", 0.5936, 0.9138, 0.7967], ["O", 0.6961, 0.1745, 0.7878], ["O", 0.4935, 0.5135, 0.9592], ["Hf", 0.2219, 0.2013, 0.9298], ["O", 0.439, 0.6224, 0.7821], ["O", 0.6247, 0.9661, 0.8569], ["Zr", 0.1082, 0.3481, 0.8228], ["O", 0.0392, 0.1568, 0.7998], ["Hf", 0.3309, 0.9745, 0.9348], ["O", 0.7365, 0.4347, 0.8972], ["O", 0.1596, 0.3985, 0.7277], ["O", 0.6073, 0.1767, 0.7346], ["O", 0.8744, 0.5599, 0.8492], ["O", 0.1803, 0.1645, 0.7254], ["Zr", 0.7599, 0.6342, 0.8703], ["O", 0.8256, 0.8907, 0.7883], ["O", 0.6601, 0.9342, 0.7249], ["Hf", 0.3626, 0.2473, 0.8069], ["O", 0.3159, 0.6318, 0.957], ["O", 0.5959, 0.629, 0.8989], ["O", 0.0816, 0.8339, 0.8418], ["O", 0.9267, 0.9358, 0.7285], ["O", 0.478, 0.3543, 0.7231], ["O", 0.1983, 0.7129, 0.7838], ["Hf", 0.4441, 0.8115, 0.8733], ["O", 0.7904, 0.7864, 0.8415], ["O", 0.1532, 0.3397, 0.6725], ["Hf", 0.2621, 0.593, 0.7557], ["O", 0.5458, 0.341, 0.7846], ["O", 0.6702, 0.2513, 0.8502], ["O", 0.034, 0.0544, 0.8566], ["O", 0.0186, 0.5044, 0.9597], ["O", 0.4183, 0.0024, 0.7832], ["O", 0.332, 0.1496, 0.9582], ["Hf", 0.5352, 0.7297, 0.7054], ["O", 0.1201, 0.4192, 0.7815], ["Zr", 0.8403, 0.7581, 0.7567], ["Zr", 0.0261, 0.6357, 0.8157], ["Zr", 0.936, 0.5957, 0.7091], ["O", 0.7977, 0.1278, 0.9596], ["Zr", 0.4157, 0.486, 0.8722], ["O", 0.028, 0.0132, 0.9559], ["O", 0.5359, 0.855, 0.914], ["O", 0.3764, 0.9047, 0.8424], ["O", 0.4595, 0.0047, 0.6772], ["O", 0.6737, 0.6254, 0.7884], ["O", 0.8548, 0.6755, 0.961], ["O", 0.7216, 0.373, 0.9584], ["Hf", 0.937, 0.1288, 0.8823], ["O", 0.2913, 0.8478, 0.8964], ["O", 0.2918, 0.3579, 0.8361], ["O", 0.1064, 0.2767, 0.9036], ["Zr", 0.4967, 0.1969, 0.7005], ["Hf", 0.1078, 0.9748, 0.7054], ["O", 0.2124, 0.0367, 0.906], ["Zr", 0.7382, 0.3574, 0.7644], ["Hf", 0.547, 0.2796, 0.8811], ["Hf", 0.9909, 0.3428, 0.7], ["O", 0.3936, 0.1555, 0.847], ["O", 0.3705, 0.7153, 0.6753], ["Hf", 0.986, 0.9452, 0.8179], ["O", 0.8113, 0.2106, 0.8979], ["O", 0.9902, 0.4934, 0.6738], ["Hf", 0.2983, 0.8212, 0.6997], ["O", 0.8545, 0.6532, 0.6765], ["O", 0.9292, 0.2439, 0.8467], ["O", 0.853, 0.173, 0.6739], ["O", 0.518, 0.1179, 0.9064], ["O", 0.6542, 0.6875, 0.7324], ["O", 0.7811, 0.5504, 0.7427], ["O", 0.8811, 0.3982, 0.7278], ["Zr", 0.8656, 0.8485, 0.9361], ["O", 0.1545, 0.8465, 0.6754], ["O", 0.3196, 0.1828, 0.6759], ["Zr", 0.3162, 0.3663, 0.7005], ["Hf", 0.151, 0.4745, 0.9312], ["O", 0.1862, 0.8348, 0.9596], ["Hf", 0.5768, 0.0042, 0.7578], ["Zr", 0.8805, 0.3879, 0.8676], ["O", 0.1768, 0.3322, 0.9577], ["Hf", 0.2176, 0.8983, 0.7702], ["O", 0.9239, 0.1739, 0.7305], ["O", 0.2054, 0.0499, 0.7958], ["O", 0.3871, 0.3207, 0.9011], ["O", 0.5697, 0.4583, 0.8547], ["O", 0.3269, 0.5727, 0.9016], ["O", 0.0025, 0.7927, 0.789], ["Hf", 0.096, 0.2316, 0.7574], ["O", 0.0825, 0.5093, 0.8402], ["O", 0.6429, 0.3141, 0.6735], ["O", 0.0047, 0.492, 0.9044], ["O", 0.1531, 0.641, 0.7214], ["Hf", 0.8656, 0.5251, 0.9353], ["O", 0.5031, 0.0058, 0.9586], ["O", 0.3107, 0.3357, 0.7733], ["Hf", 0.6705, 0.062, 0.9262], ["O", 0.2917, 0.9799, 0.727], ["O", 0.9926, 0.0019, 0.6732], ["O", 0.6842, 0.8449, 0.6734]]}, "structure_after_r2scan": {"lattice_angstrom": [[9.567, 5.524, 0.0], [-9.567, 5.524, 0.0], [0.0, 0.0, 44.316]], "sites_fractional": [["Ga", 0.9952, 0.5011, 0.6321], ["Ga", 0.1607, 0.8363, 0.6326], ["Ga", 0.9971, 0.0015, 0.6312], ["Ga", 0.1613, 0.3352, 0.6308], ["Ga", 0.3349, 0.6705, 0.6335], ["Ga", 0.3283, 0.1699, 0.6334], ["Ga", 0.4963, 0.5044, 0.6343], ["Ga", 0.6663, 0.8342, 0.6314], ["Ga", 0.4943, 0.0017, 0.6353], ["Ga", 0.6628, 0.3346, 0.6333], ["Ga", 0.8318, 0.6652, 0.636], ["Ga", 0.8305, 0.168, 0.6316], ["N", 0.1659, 0.6699, 0.6197], ["N", 0.3294, 0.0029, 0.6191], ["N", 0.1635, 0.1686, 0.6179], ["N", 0.3299, 0.5036, 0.6182], ["N", 0.4998, 0.8384, 0.619], ["N", 0.4956, 0.3369, 0.6193], ["N", 0.6664, 0.6662, 0.6195], ["N", 0.8311, 0.0019, 0.6177], ["N", 0.6615, 0.1654, 0.6194], ["N", 0.8288, 0.5, 0.6186], ["N", 0.9944, 0.8325, 0.6186], ["N", 0.9951, 0.3351, 0.6174], ["Ga", 0.167, 0.6671, 0.575], ["Ga", 0.3333, 0.0007, 0.5749], ["Ga", 0.1668, 0.1668, 0.5741], ["Ga", 0.3336, 0.501, 0.5745], ["Ga", 0.5, 0.8346, 0.5748], ["Ga", 0.4994, 0.3341, 0.5751], ["Ga", 0.6672, 0.6659, 0.5752], ["Ga", 0.8331, 0.0003, 0.574], ["Ga", 0.6654, 0.1661, 0.575], ["Ga", 0.8324, 0.5002, 0.5748], ["Ga", 0.9987, 0.8323, 0.5747], ["Ga", 0.9993, 0.3337, 0.5739], ["N", 0.0, 0.5, 0.5601], ["N", 0.1667, 0.8333, 0.5601], ["N", 0.0, 0.0, 0.5601], ["N", 0.1667, 0.3333, 0.5601], ["N", 0.3333, 0.6667, 0.5601], ["N", 0.3333, 0.1667, 0.5601], ["N", 0.5, 0.5, 0.5601], ["N", 0.6667, 0.8333, 0.5601], ["N", 0.5, 0.0, 0.5601], ["N", 0.6667, 0.3333, 0.5601], ["N", 0.8333, 0.6667, 0.5601], ["N", 0.8333, 0.1667, 0.5601], ["Ga", 0.0, 0.5, 0.5159], ["Ga", 0.1667, 0.8333, 0.5159], ["Ga", 0.0, 0.0, 0.5159], ["Ga", 0.1667, 0.3333, 0.5159], ["Ga", 0.3333, 0.6667, 0.5159], ["Ga", 0.3333, 0.1667, 0.5159], ["Ga", 0.5, 0.5, 0.5159], ["Ga", 0.6667, 0.8333, 0.5159], ["Ga", 0.5, 0.0, 0.5159], ["Ga", 0.6667, 0.3333, 0.5159], ["Ga", 0.8333, 0.6667, 0.5159], ["Ga", 0.8333, 0.1667, 0.5159], ["N", 0.1667, 0.6667, 0.5015], ["N", 0.3333, 1.0, 0.5015], ["N", 0.1667, 0.1667, 0.5015], ["N", 0.3333, 0.5, 0.5015], ["N", 0.5, 0.8333, 0.5015], ["N", 0.5, 0.3333, 0.5015], ["N", 0.6667, 0.6667, 0.5015], ["N", 0.8333, 1.0, 0.5015], ["N", 0.6667, 0.1667, 0.5015], ["N", 0.8333, 0.5, 0.5015], ["N", 0.0, 0.8333, 0.5015], ["N", 1.0, 0.3333, 0.5015], ["Ga", 0.1667, 0.6667, 0.4573], ["Ga", 0.3333, 1.0, 0.4573], ["Ga", 0.1667, 0.1667, 0.4573], ["Ga", 0.3333, 0.5, 0.4573], ["Ga", 0.5, 0.8333, 0.4573], ["Ga", 0.5, 0.3333, 0.4573], ["Ga", 0.6667, 0.6667, 0.4573], ["Ga", 0.8333, 1.0, 0.4573], ["Ga", 0.6667, 0.1667, 0.4573], ["Ga", 0.8333, 0.5, 0.4573], ["Ga", 0.0, 0.8333, 0.4573], ["Ga", 1.0, 0.3333, 0.4573], ["N", 0.0, 0.5, 0.4429], ["N", 0.1667, 0.8333, 0.4429], ["N", 0.0, 0.0, 0.4429], ["N", 0.1667, 0.3333, 0.4429], ["N", 0.3333, 0.6667, 0.4429], ["N", 0.3333, 0.1667, 0.4429], ["N", 0.5, 0.5, 0.4429], ["N", 0.6667, 0.8333, 0.4429], ["N", 0.5, 0.0, 0.4429], ["N", 0.6667, 0.3333, 0.4429], ["N", 0.8333, 0.6667, 0.4429], ["N", 0.8333, 0.1667, 0.4429], ["Ga", 0.0, 0.5, 0.3987], ["Ga", 0.1667, 0.8333, 0.3987], ["Ga", 0.0, 0.0, 0.3987], ["Ga", 0.1667, 0.3333, 0.3987], ["Ga", 0.3333, 0.6667, 0.3987], ["Ga", 0.3333, 0.1667, 0.3987], ["Ga", 0.5, 0.5, 0.3987], ["Ga", 0.6667, 0.8333, 0.3987], ["Ga", 0.5, 0.0, 0.3987], ["Ga", 0.6667, 0.3333, 0.3987], ["Ga", 0.8333, 0.6667, 0.3987], ["Ga", 0.8333, 0.1667, 0.3987], ["N", 0.1667, 0.6667, 0.3843], ["N", 0.3333, 1.0, 0.3843], ["N", 0.1667, 0.1667, 0.3843], ["N", 0.3333, 0.5, 0.3843], ["N", 0.5, 0.8333, 0.3843], ["N", 0.5, 0.3333, 0.3843], ["N", 0.6667, 0.6667, 0.3843], ["N", 0.8333, 1.0, 0.3843], ["N", 0.6667, 0.1667, 0.3843], ["N", 0.8333, 0.5, 0.3843], ["N", 0.0, 0.8333, 0.3843], ["N", 1.0, 0.3333, 0.3843], ["H", 0.3333, 1.0, 0.3612], ["H", 0.1667, 0.1667, 0.3612], ["H", 0.3333, 0.5, 0.3612], ["H", 0.5, 0.8333, 0.3612], ["H", 0.6667, 0.6667, 0.3612], ["H", 0.6667, 0.1667, 0.3612], ["H", 0.8333, 0.5, 0.3612], ["H", 0.0, 0.8333, 0.3612], ["H", 1.0, 0.3333, 0.3612], ["Ga", 0.0035, 0.4981, 0.0015], ["Ga", 0.1685, 0.8305, 0.0004], ["Ga", 0.008, 0.0025, 0.9993], ["Ga", 0.1708, 0.3325, 0.0002], ["Ga", 0.3305, 0.6605, 0.9992], ["Ga", 0.3391, 0.1643, 0.0003], ["Ga", 0.5015, 0.4978, 0.9997], ["Ga", 0.6718, 0.8293, 0.0007], ["Ga", 0.5042, 0.9999, 0.0002], ["Ga", 0.6745, 0.3353, 0.9984], ["Ga", 0.8366, 0.6645, 0.0025], ["Ga", 0.8314, 0.1614, 0.9991], ["N", 0.1696, 0.6651, 0.015], ["N", 0.3367, 0.9981, 0.0149], ["N", 0.1724, 0.167, 0.014], ["N", 0.3345, 0.498, 0.015], ["N", 0.502, 0.8291, 0.0128], ["N", 0.5052, 0.3323, 0.0133], ["N", 0.6685, 0.6627, 0.0154], ["N", 0.8381, 0.9973, 0.014], ["N", 0.6686, 0.1671, 0.0145], ["N", 0.8385, 0.4994, 0.0156], ["N", 0.0041, 0.8353, 0.0147], ["N", 0.0008, 0.328, 0.0138], ["Ga", 0.1674, 0.6667, 0.0587], ["Ga", 0.3339, 0.9999, 0.0586], ["Ga", 0.1674, 0.1667, 0.0584], ["Ga", 0.3335, 0.4999, 0.0585], ["Ga", 0.4999, 0.8325, 0.0579], ["Ga", 0.5012, 0.3335, 0.0579], ["Ga", 0.6665, 0.6659, 0.0589], ["Ga", 0.8343, 0.9999, 0.0582], ["Ga", 0.667, 0.1673, 0.0582], ["Ga", 0.8336, 0.4994, 0.059], ["Ga", 0.0009, 0.8342, 0.0586], ["Ga", 0.9998, 0.3321, 0.0582], ["N", 0.0, 0.5, 0.073], ["N", 0.1667, 0.8333, 0.073], ["N", 0.0, 0.0, 0.073], ["N", 0.1667, 0.3333, 0.073], ["N", 0.3333, 0.6667, 0.073], ["N", 0.3333, 0.1667, 0.073], ["N", 0.5, 0.5, 0.073], ["N", 0.6667, 0.8333, 0.073], ["N", 0.5, 0.0, 0.073], ["N", 0.6667, 0.3333, 0.073], ["N", 0.8333, 0.6667, 0.073], ["N", 0.8333, 0.1667, 0.073], ["Ga", 0.0, 0.5, 0.1172], ["Ga", 0.1667, 0.8333, 0.1172], ["Ga", 0.0, 0.0, 0.1172], ["Ga", 0.1667, 0.3333, 0.1172], ["Ga", 0.3333, 0.6667, 0.1172], ["Ga", 0.3333, 0.1667, 0.1172], ["Ga", 0.5, 0.5, 0.1172], ["Ga", 0.6667, 0.8333, 0.1172], ["Ga", 0.5, 0.0, 0.1172], ["Ga", 0.6667, 0.3333, 0.1172], ["Ga", 0.8333, 0.6667, 0.1172], ["Ga", 0.8333, 0.1667, 0.1172], ["N", 0.1667, 0.6667, 0.1317], ["N", 0.3333, 1.0, 0.1317], ["N", 0.1667, 0.1667, 0.1317], ["N", 0.3333, 0.5, 0.1317], ["N", 0.5, 0.8333, 0.1317], ["N", 0.5, 0.3333, 0.1317], ["N", 0.6667, 0.6667, 0.1317], ["N", 0.8333, 1.0, 0.1317], ["N", 0.6667, 0.1667, 0.1317], ["N", 0.8333, 0.5, 0.1317], ["N", 0.0, 0.8333, 0.1317], ["N", 1.0, 0.3333, 0.1317], ["Ga", 0.1667, 0.6667, 0.1758], ["Ga", 0.3333, 1.0, 0.1758], ["Ga", 0.1667, 0.1667, 0.1758], ["Ga", 0.3333, 0.5, 0.1758], ["Ga", 0.5, 0.8333, 0.1758], ["Ga", 0.5, 0.3333, 0.1758], ["Ga", 0.6667, 0.6667, 0.1758], ["Ga", 0.8333, 1.0, 0.1758], ["Ga", 0.6667, 0.1667, 0.1758], ["Ga", 0.8333, 0.5, 0.1758], ["Ga", 0.0, 0.8333, 0.1758], ["Ga", 1.0, 0.3333, 0.1758], ["N", 0.0, 0.5, 0.1903], ["N", 0.1667, 0.8333, 0.1903], ["N", 0.0, 0.0, 0.1903], ["N", 0.1667, 0.3333, 0.1903], ["N", 0.3333, 0.6667, 0.1903], ["N", 0.3333, 0.1667, 0.1903], ["N", 0.5, 0.5, 0.1903], ["N", 0.6667, 0.8333, 0.1903], ["N", 0.5, 0.0, 0.1903], ["N", 0.6667, 0.3333, 0.1903], ["N", 0.8333, 0.6667, 0.1903], ["N", 0.8333, 0.1667, 0.1903], ["Ga", 0.0, 0.5, 0.2344], ["Ga", 0.1667, 0.8333, 0.2344], ["Ga", 0.0, 0.0, 0.2344], ["Ga", 0.1667, 0.3333, 0.2344], ["Ga", 0.3333, 0.6667, 0.2344], ["Ga", 0.3333, 0.1667, 0.2344], ["Ga", 0.5, 0.5, 0.2344], ["Ga", 0.6667, 0.8333, 0.2344], ["Ga", 0.5, 0.0, 0.2344], ["Ga", 0.6667, 0.3333, 0.2344], ["Ga", 0.8333, 0.6667, 0.2344], ["Ga", 0.8333, 0.1667, 0.2344], ["N", 0.1667, 0.6667, 0.2489], ["N", 0.3333, 1.0, 0.2489], ["N", 0.1667, 0.1667, 0.2489], ["N", 0.3333, 0.5, 0.2489], ["N", 0.5, 0.8333, 0.2489], ["N", 0.5, 0.3333, 0.2489], ["N", 0.6667, 0.6667, 0.2489], ["N", 0.8333, 1.0, 0.2489], ["N", 0.6667, 0.1667, 0.2489], ["N", 0.8333, 0.5, 0.2489], ["N", 0.0, 0.8333, 0.2489], ["N", 1.0, 0.3333, 0.2489], ["H", 0.3333, 1.0, 0.2719], ["H", 0.1667, 0.1667, 0.2719], ["H", 0.3333, 0.5, 0.2719], ["H", 0.5, 0.8333, 0.2719], ["H", 0.6667, 0.6667, 0.2719], ["H", 0.6667, 0.1667, 0.2719], ["H", 0.8333, 0.5, 0.2719], ["H", 0.0, 0.8333, 0.2719], ["H", 1.0, 0.3333, 0.2719], ["O", 0.8862, 0.7168, 0.9054], ["Hf", 0.5099, 0.4953, 0.7588], ["Zr", 0.6119, 0.7479, 0.8094], ["O", 0.4665, 0.6672, 0.8471], ["Zr", 0.5643, 0.0575, 0.8249], ["O", 0.4056, 0.7964, 0.7358], ["Hf", 0.499, 0.6603, 0.9348], ["O", 0.8811, 0.4687, 0.7923], ["O", 0.0308, 0.7874, 0.7325], ["O", 0.3879, 0.5431, 0.7275], ["O", 0.8158, 0.9645, 0.9094], ["O", 0.4662, 0.5207, 0.6748], ["O", 0.6804, 0.8031, 0.9584], ["Hf", 0.828, 0.0019, 0.6999], ["Zr", 0.2378, 0.9524, 0.8651], ["O", 0.5864, 0.9078, 0.7963], ["O", 0.6885, 0.1678, 0.7873], ["O", 0.492, 0.5109, 0.9591], ["Hf", 0.2216, 0.2, 0.9291], ["O", 0.4312, 0.6158, 0.7818], ["O", 0.6187, 0.9628, 0.8566], ["Zr", 0.1032, 0.3421, 0.8223], ["O", 0.0324, 0.1506, 0.7996], ["Hf", 0.3279, 0.9725, 0.9344], ["O", 0.7314, 0.4281, 0.897], ["O", 0.1521, 0.391, 0.7275], ["O", 0.5999, 0.1697, 0.7343], ["O", 0.8684, 0.5533, 0.849], ["O", 0.1725, 0.1585, 0.725], ["Zr", 0.7554, 0.6285, 0.87], ["O", 0.8181, 0.8839, 0.7877], ["O", 0.6542, 0.9252, 0.7249], ["Hf", 0.3545, 0.2388, 0.8062], ["O", 0.3139, 0.6287, 0.9569], ["O", 0.5916, 0.6237, 0.8986], ["O", 0.0744, 0.8263, 0.8416], ["O", 0.92, 0.9275, 0.7279], ["O", 0.4695, 0.3476, 0.7231], ["O", 0.1897, 0.7051, 0.7833], ["Hf", 0.4398, 0.8084, 0.8729], ["O", 0.7833, 0.7802, 0.8411], ["O", 0.1486, 0.3357, 0.6721], ["Hf", 0.2531, 0.5866, 0.7553], ["O", 0.5382, 0.3347, 0.7841], ["O", 0.665, 0.2449, 0.8499], ["O", 0.026, 0.0452, 0.8562], ["O", 0.0158, 0.5016, 0.9596], ["O", 0.4102, 0.9943, 0.7826], ["O", 0.3296, 0.1484, 0.958], ["Hf", 0.5297, 0.7214, 0.7049], ["O", 0.1139, 0.4128, 0.781], ["Zr", 0.8331, 0.7507, 0.7564], ["Zr", 0.0181, 0.6275, 0.8154], ["Zr", 0.9325, 0.5913, 0.7088], ["O", 0.7952, 0.1251, 0.9594], ["Zr", 0.4118, 0.4813, 0.8715], ["O", 0.0235, 0.0081, 0.9562], ["O", 0.5313, 0.8507, 0.9138], ["O", 0.369, 0.8976, 0.8421], ["O", 0.4566, 0.0005, 0.677], ["O", 0.6659, 0.6184, 0.7881], ["O", 0.8528, 0.671, 0.961], ["O", 0.7192, 0.3694, 0.9583], ["Hf", 0.9318, 0.1229, 0.8821], ["O", 0.2868, 0.8451, 0.8963], ["O", 0.2865, 0.3501, 0.8359], ["O", 0.1015, 0.2689, 0.9035], ["Zr", 0.4899, 0.1914, 0.7005], ["Hf", 0.1023, 0.9689, 0.7051], ["O", 0.2079, 0.0336, 0.9057], ["Zr", 0.7323, 0.3511, 0.7637], ["Hf", 0.5428, 0.2748, 0.8805], ["Hf", 0.9846, 0.3361, 0.6996], ["O", 0.3886, 0.1489, 0.8462], ["O", 0.3658, 0.7108, 0.6751], ["Hf", 0.977, 0.9366, 0.8175], ["O", 0.806, 0.2039, 0.8975], ["O", 0.9841, 0.4872, 0.6735], ["Hf", 0.2959, 0.8181, 0.6995], ["O", 0.8527, 0.6532, 0.6767], ["O", 0.9256, 0.2388, 0.8466], ["O", 0.8475, 0.1662, 0.6736], ["O", 0.5146, 0.1148, 0.9062], ["O", 0.6465, 0.6777, 0.7321], ["O", 0.7787, 0.5455, 0.7426], ["O", 0.8767, 0.3929, 0.7275], ["Zr", 0.8636, 0.8434, 0.9358], ["O", 0.1514, 0.8419, 0.6751], ["O", 0.3139, 0.1776, 0.6757], ["Zr", 0.3088, 0.3608, 0.7005], ["Hf", 0.1473, 0.4704, 0.931], ["O", 0.1843, 0.8349, 0.9597], ["Hf", 0.5698, 0.9967, 0.7573], ["Zr", 0.8745, 0.3807, 0.8671], ["O", 0.1748, 0.3299, 0.9576], ["Hf", 0.209, 0.8905, 0.7696], ["O", 0.9168, 0.1666, 0.73], ["O", 0.197, 0.0414, 0.7953], ["O", 0.3852, 0.3172, 0.9006], ["O", 0.566, 0.4536, 0.8545], ["O", 0.3226, 0.5649, 0.9016], ["O", 0.9933, 0.7839, 0.7889], ["Hf", 0.0873, 0.2243, 0.7571], ["O", 0.0769, 0.5029, 0.8396], ["O", 0.6374, 0.3113, 0.6739], ["O", 0.9998, 0.4839, 0.904], ["O", 0.1482, 0.6357, 0.7207], ["Hf", 0.8618, 0.5199, 0.9348], ["O", 0.4997, 0.0042, 0.9586], ["O", 0.3022, 0.3279, 0.7731], ["Hf", 0.6665, 0.0579, 0.9261], ["O", 0.2872, 0.9767, 0.7265], ["O", 0.9893, 0.9991, 0.6729], ["O", 0.6794, 0.838, 0.6731]]}, "definitions": "The barrier for holes is the channel's valence edge less the insulator's, and that for electrons is the insulator's conduction edge less the channel's. By our own rule, the glass's valence edge passes over one filled level for every 20 anions, which in oxides usually puts it 0.2 to 0.7 eV under the highest, and with nitrogen can put it further. Its conduction edge passes over up to as many empty levels that are spread over fewer than ten atoms.", "run_times": ["r²SCAN and HSE06 on the channel's crystal (4 atoms): 11 s on 16 vCPUs (Intel Xeon).", "melt, quench and vibrations of the glass with PET-MAD, 6 runs (99 atoms): 1,323 to 3,395 s each on 4 vCPUs (AMD EPYC, Intel Xeon).", "r²SCAN relaxation of the glass in the DFT code, 6 runs (99 atoms): 97 to 280 s each on 16 vCPUs (AMD EPYC, Intel Xeon).", "levels of the glass in the DFT code, once with HSE06 and twice with dielectric-dependent PBE0, 6 runs (99 atoms): 339 to 911 s each on 16 vCPUs (AMD EPYC, Intel Xeon).", "melt and quench of the insulator on the channel with PET-MAD, 10 runs (282 atoms): 814 to 1,412 s each on 16 vCPUs (AMD EPYC, Intel Xeon).", "r²SCAN relaxation of the stack in the DFT code, 10 runs (372 atoms): 387 to 1,200 s each on 16 vCPUs (AMD EPYC, Intel Xeon)."]}